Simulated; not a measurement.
{"formula": "Sc2Ti2CSb2", "space_group": "I4/mmm", "property": "plasma frequency and Fermi velocity", "method": {"name": "r²SCAN", "program": "The DFT code and BoltzTraP2 26.3.1", "known_error": "In our tests on 28 metals, its plasma frequencies missed the measured ones by 13% in the median and were mostly too high, most of all in the magnets Fe and FeSn, at 1.7 and 2.6 times the measured."}, "notes": ["BoltzTraP2 interpolated the bands from 980 irreducible k-points. The sums over the Fermi surface are at 300 K, without spin–orbit coupling, averaged over magnetic domains. The plasma frequency is Drude's, unscreened. All electrons are taken to have one mean free path λ, which isn't calculated. Correlations that make electrons heavier are left out.", "These are the figures of the magnetic order that is given, and can change much with that order."], "caution": "The crystal's structure or ground state is in some doubt; see the notes after the results.", "structure": {"cell": {"a": 4.225, "c": 14.705}, "sites": [["Sc", "4e", 0, 0, 0.1567], ["Ti", "4c", 0, 0.5, 0], ["C", "2a", 0, 0, 0], ["Sb", "4e", 0, 0, 0.3586]], "relaxed_in": "r²SCAN", "starting_structure": "a calculated one from the Alexandria database"}, "values": {"plasma_frequency_eV": 2.22, "rms_fermi_velocity_1e5_m_per_s": 2.56, "resistivity_times_mean_free_path_1e-16_ohm_m2": 26.7, "lowest_plasma_frequency_eV": 2.16, "highest_plasma_frequency_eV": 2.25, "resistivity_times_mean_free_path_along_best_axis_1e-16_ohm_m2": 26.0, "resistivity_times_mean_free_path_along_worst_axis_1e-16_ohm_m2": 28.3}, "ground_state": {"method": "r²SCAN", "program": "dft", "energy_above_hull_meV_per_atom": 52, "magnetic_order": "antiferromagnetic"}, "notes_on_the_results": {"notes": ["The plasma frequency is 2.25 eV in the ab plane and 2.16 along c, with a root mean square of 2.22. On their own k-mesh, these sums have 0.54 states per eV and atom at the Fermi level.", "The resistivity times λ is 26.0 × 10⁻¹⁶ Ω m² in the ab plane and 28.3 along c, with a harmonic mean of 26.7.", "The remaining notes are on the crystal's structure and ground state.", "Only some starts reach its moments, and DFT often gives such a metal moments that the real one lacks, so this one's may not be real."]}, "run_times": {"this_property": ["r²SCAN single point with band energies, 8 runs (14 atoms, 400 k-points, spin-polarised): from 37 s (bands at 62 k-points) to 67 s (bands at 490 k-points) on 16 vCPUs (AMD EPYC), summing to 7.6 min.", "BoltzTraP2, band interpolation and Boltzmann transport, 4 runs (14 atoms, 18 bands): from 5 s (62 irreducible k-points) to 12 s (980 irreducible k-points) on 4 vCPUs (AMD EPYC), summing to 28 s.", "Together these used 2.1 vCPU-hours."]}}